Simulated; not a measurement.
{"material": "amorphous Sb₃₉Ge₅Se₅₆", "family": "selector and phase-change alloys", "design": {"base": "Se", "second": "Ge", "second_percent": 5, "third": "Sb", "third_percent": 39, "fourth": null, "fourth_percent": 0}, "nominal_atomic_percent": {"Ge": 5.0, "Sb": 39.0, "Se": 56.0}, "method": "One cell of this glass, which learned potentials quenched from the melt and DFT then relaxed. One cell's values scatter about the glass's. The melts were cooled under a load, which was chosen to bring six trial glasses near their measured densities. So fast a quench leaves more disorder than a real glass has, and the composition may really crystallise or unmix. VASP then calculated the cells in r²SCAN+rVV10 at one k-point, without spin. A cell counts as relaxed if no force is over 0.15 eV/Å. A learned potential proposes how the ions follow a strain or a field, and directions in which it slides are pinned. That can leave one cell's modulus a fifth too high. The moduli are Voigt's averages, an upper bound. Neighbours are counted within 0.4 Å of the sum of their covalent radii but not across four-membered rings, and their means are over the atoms. The mean bond length averages each kind of bond's median. The formation energy is from the elements' crystals and molecules, whose runs had their own cutoff and k-meshes, with no correction. The electrons' responses are plain r²SCAN's. The spectrum is of independent electrons on a finer mesh, with the empty bands raised by HSE06's shift. Tauc's line is fitted where α is 100,000 to 400,000 per cm. The index is at 1550 nm, from that spectrum alone. The index leaves out the defects' absorption, below the Tauc gap or under 0.25 eV in r²SCAN. A nearly gapless cell's index can be a fifth from the others'.", "check_against_measurements": {"summary": "Against measurements on chalcogenide films and glasses, this method's mean error, and its root-mean-square error in a change, were: density 3% low and 4% (32 cases, and 1 with no value); Young's modulus 14% low and 20% (32 cases); index 7% high and 11% (18 cases); dielectric constant κ 4% high and 24% (8 cases, and 2 with no value); Tauc gap 22% low and 29% (27 cases). Over amorphous materials of all sorts, they were 1% high and 2% for 50 bond lengths, and 1% high and 13% for 53 coordination numbers. Between like materials the Tauc gap did no better than predicting no change. There were too few cases to judge dielectric constant κ. No formation energy or thermal conductivity was compared.", "properties": {"density": {"bar": "met", "least_change_taken_as_resolved": "10%"}, "Young's modulus": {"bar": "missed, with an error in a change of 20%, against a bar of 13% and 44% for predicting no change", "least_change_taken_as_resolved": "22%"}, "refractive index": {"bar": "missed, with an error in a change of 11%, against a bar of 3.5% and 22% for predicting no change", "least_change_taken_as_resolved": "13%"}, "mean bond length": {"bar": "missed, with an error in a change of 2.7% among films, against a bar of 2% and 22% for predicting no change", "least_change_taken_as_resolved": "4%"}, "mean coordination number": {"bar": "missed, with an error in a change of 13% (15% among films), against a bar of 10% and 69% for predicting no change", "least_change_taken_as_resolved": "17%"}}, "failed": {"Tauc gap, between like materials": "an error in a change of 29%, against a bar of 9% and 24% for predicting no change"}}, "doubts": ["Its gap in r²SCAN is under 0.25 eV on the spectrum's finer mesh, and defect levels often inflate such a cell's ε∞, which here is 12.0."], "atoms_in_the_cell": {"Ge": 5, "Sb": 40, "Se": 57}, "density_g_per_cm3": 5.098, "youngs_modulus_gpa": 21.289, "mean_coordination": 2.647, "mean_bond_length_angstrom": 2.629, "formation_energy_ev_per_atom": -0.164, "static_dielectric_constant": 23.501, "refractive_index": 3.392, "tauc_gap_ev": 1.134, "bulk_modulus_gpa": 16.85, "shear_modulus_gpa": 8.255, "electronic_dielectric_constant": 11.987, "hse06_gap_between_levels_at_gamma_ev": 0.571, "failures": [], "structure_from_the_learned_potential": {"cubic_cell_side_angstrom": 14.533, "positions_angstrom": {"Ge": [[12.238, 10.59, 12.175], [13.686, 12.831, 14.491], [1.223, 8.308, 8.404], [11.587, 4.186, 8.413], [13.617, 2.582, 10.978]], "Sb": [[9.698, 12.722, 1.747], [12.917, 0.887, 5.658], [9.96, 8.6, 5.573], [4.046, 2.757, 6.521], [14.471, 1.858, 2.645], [6.405, 9.193, 10.403], [13.601, 11.742, 8.521], [1.622, 0.142, 9.701], [10.958, 12.427, 5.072], [3.18, 7.402, 14.14], [6.153, 7.985, 5.764], [12.508, 7.381, 6.536], [7.858, 4.801, 7.829], [6.379, 14.149, 5.767], [2.683, 5.637, 5.852], [13.888, 9.197, 0.795], [4.757, 3.584, 12.008], [1.33, 5.519, 3.241], [8.351, 4.294, 0.331], [8.952, 5.252, 5.185], [2.94, 3.075, 0.307], [4.724, 10.263, 1.891], [1.066, 8.368, 11.066], [4.897, 12.777, 9.954], [12.286, 4.119, 14.385], [14.035, 6.084, 12.146], [5.465, 1.447, 0.818], [6.341, 6.856, 2.105], [2.097, 13.931, 6.385], [2.936, 13.541, 3.63], [8.501, 12.916, 8.692], [7.087, 12.588, 13.622], [4.5, 5.775, 9.062], [12.206, 7.522, 2.495], [8.838, 8.163, 13.913], [2.685, 12.365, 13.533], [10.315, 7.531, 10.546], [8.857, 2.531, 4.021], [10.334, 12.509, 12.456], [3.318, 8.446, 5.429]], "Se": [[8.243, 14.509, 0.522], [1.161, 14.035, 0.385], [14.137, 13.114, 5.628], [3.294, 6.928, 11.163], [6.962, 9.016, 3.486], [13.197, 2.484, 8.624], [2.358, 10.371, 0.676], [4.924, 0.68, 3.872], [14.442, 9.801, 6.976], [13.972, 7.717, 4.371], [9.079, 6.403, 1.707], [4.657, 5.033, 14.364], [9.521, 3.331, 9.129], [7.431, 1.974, 6.116], [8.663, 7.259, 8.527], [3.598, 0.095, 11.417], [0.841, 6.292, 14.517], [1.616, 1.936, 6.001], [0.854, 6.06, 7.624], [6.586, 2.047, 13.007], [7.106, 14.047, 10.551], [13.651, 4.157, 3.463], [6.896, 10.789, 8.398], [4.882, 10.859, 11.801], [4.776, 13.165, 0.426], [10.752, 9.534, 3.267], [14.377, 11.519, 12.649], [11.583, 3.075, 12.076], [3.617, 7.79, 2.331], [10.755, 13.28, 10.023], [8.597, 9.81, 11.612], [3.434, 9.044, 7.986], [6.242, 8.157, 14.176], [4.236, 11.379, 4.244], [11.643, 4.772, 6.095], [8.07, 10.889, 0.841], [6.349, 5.216, 10.85], [3.482, 3.391, 9.016], [12.383, 6.061, 9.609], [10.703, 14.51, 6.624], [14.201, 0.321, 11.388], [6.892, 3.394, 2.392], [11.859, 14.2, 13.784], [8.518, 12.568, 4.08], [12.737, 9.703, 10.049], [12.037, 8.614, 13.514], [2.876, 3.373, 2.85], [9.33, 6.002, 12.409], [4.683, 0.372, 7.627], [12.109, 0.761, 3.181], [13.001, 11.481, 1.769], [10.566, 10.778, 7.023], [14.028, 2.23, 0.11], [6.12, 5.573, 4.814], [1.493, 12.064, 9.542], [10.349, 2.814, 1.038], [0.906, 4.048, 11.363]]}}, "structure_relaxed_by_dft": {"cubic_cell_side_angstrom": 14.691, "positions_angstrom": {"Ge": [[12.363, 10.662, 12.278], [13.703, 12.912, 14.636], [1.383, 8.45, 8.618], [11.798, 4.303, 8.477], [13.854, 2.742, 11.087]], "Sb": [[9.713, 12.931, 1.688], [13.17, 0.883, 5.8], [10.202, 8.659, 5.708], [4.107, 2.75, 6.502], [0.022, 1.94, 2.61], [6.423, 9.345, 10.585], [13.698, 11.814, 8.544], [1.528, 0.114, 9.793], [11.205, 12.556, 5.038], [3.169, 7.606, 14.157], [6.201, 8.066, 5.893], [12.789, 7.414, 6.603], [7.951, 4.689, 7.97], [6.496, 14.263, 5.638], [2.709, 5.731, 5.889], [13.991, 9.295, 0.709], [4.719, 3.797, 11.968], [1.355, 5.679, 3.251], [8.42, 4.25, 0.373], [9.058, 5.326, 5.333], [2.863, 3.349, 0.296], [4.92, 10.253, 2.064], [1.058, 8.532, 11.315], [4.894, 12.915, 10.017], [12.383, 4.11, 14.547], [14.192, 6.234, 12.346], [5.352, 1.566, 0.657], [6.334, 6.826, 2.228], [2.26, 13.996, 6.479], [3.11, 13.514, 3.721], [8.535, 13.031, 8.802], [6.996, 12.896, 13.857], [4.359, 5.853, 9.038], [12.405, 7.56, 2.504], [8.887, 8.193, 14.17], [2.637, 12.435, 13.881], [10.275, 7.576, 10.653], [9.006, 2.648, 4.045], [10.383, 12.517, 12.581], [3.363, 8.55, 5.47]], "Se": [[8.148, 0.064, 0.642], [1.018, 14.052, 0.556], [14.382, 13.265, 5.774], [3.255, 7.151, 11.495], [7.13, 8.982, 3.589], [13.539, 2.709, 8.705], [2.459, 10.438, 0.842], [4.992, 0.634, 3.798], [14.679, 9.818, 7.136], [14.164, 7.868, 4.392], [9.177, 6.373, 1.687], [4.654, 5.15, 14.326], [9.779, 3.299, 9.141], [7.574, 1.912, 6.069], [8.638, 7.197, 8.635], [3.544, 0.0, 11.447], [0.837, 6.437, 14.652], [1.717, 1.789, 5.923], [1.036, 6.187, 7.83], [6.434, 2.085, 13.05], [7.119, 14.186, 10.617], [13.886, 4.212, 3.489], [7.065, 10.849, 8.531], [4.886, 11.058, 11.914], [4.71, 13.404, 0.548], [10.819, 9.455, 3.3], [14.463, 11.651, 12.786], [11.788, 3.211, 12.139], [3.785, 7.9, 2.643], [10.786, 13.272, 10.14], [8.617, 9.848, 11.838], [3.558, 9.205, 8.118], [6.285, 8.196, 14.469], [4.59, 11.502, 4.406], [11.784, 4.842, 6.139], [8.037, 11.13, 0.813], [6.329, 5.383, 10.785], [3.551, 3.367, 8.963], [12.444, 6.24, 9.665], [10.954, 14.571, 6.671], [14.371, 0.469, 11.565], [6.993, 3.396, 2.452], [11.895, 14.274, 13.868], [8.74, 12.754, 4.104], [12.779, 9.795, 10.124], [12.155, 8.657, 13.59], [3.088, 3.69, 2.842], [9.361, 6.074, 12.603], [4.808, 0.308, 7.525], [12.415, 0.84, 3.293], [12.908, 11.504, 1.677], [10.805, 10.922, 7.014], [14.077, 2.181, 0.093], [6.246, 5.649, 4.946], [1.356, 12.207, 9.687], [10.45, 2.747, 0.96], [0.965, 4.207, 11.566]]}}, "run_times": ["melt and quench on a learned NEP in LAMMPS, and an anneal on PET-MAD-S 1.6, 6 runs (98 to 102 atoms): 1,221 to 1,324 s each on 4 vCPUs (AMD EPYC).", "r²SCAN+rVV10 relaxation in VASP, 6 runs (98 to 102 atoms): 590 to 1,713 s each on 16 vCPUs (AMD EPYC, Intel Xeon).", "r²SCAN response to a field in VASP, with no result: 7,030 s on 16 vCPUs (AMD EPYC).", "r²SCAN+rVV10 elastic constants in VASP, 5 runs (98 to 102 atoms): 933 to 1,772 s each on 16 vCPUs (AMD EPYC).", "HSE06 levels in VASP, 3 runs (98 to 102 atoms): 206 to 250 s each on 16 vCPUs (AMD EPYC).", "r²SCAN optical spectrum in VASP, 3 runs (98 to 102 atoms): 346 to 691 s each on 16 vCPUs (AMD EPYC, Intel Xeon).", "r²SCAN response to a field in VASP, 2 runs (98 to 102 atoms): 1,951 to 4,708 s each on 16 vCPUs (AMD EPYC, Intel Xeon).", "r²SCAN+rVV10 force constants in VASP, 2 runs (98 to 102 atoms): 429 to 544 s each on 16 vCPUs (AMD EPYC, Intel Xeon)."]}